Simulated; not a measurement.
{"formula": "BaSnBr6", "space_group": "C2/m", "property": "band gap", "method": {"name": "HSE06, without phonons or spin–orbit coupling, but for the values that name the coupling", "program": "dft", "known_error": "In our tests on 31 oxides and halides of Zn, Cd, Ga, In, Ge, Sn or Sb, HSE06's gap was nearly always narrower than the measured one, by 0.55 eV on average."}, "notes": ["The change that spin–orbit coupling makes to the gap is from HSE06 made self-consistent with it."], "values": {"band_gap_eV": 1.8, "gap_type": "direct", "valence_top_at": "Γ", "conduction_bottom_at": "Γ", "least_direct_gap_eV": 1.8, "band_gap_with_spin_orbit_eV": 1.81, "least_direct_gap_with_spin_orbit_eV": 1.81}, "structure": {"cell": {"a": 8.195, "b": 10.541, "c": 6.358, "beta": 107.06}, "sites": [["Ba", "2a", 0, 0, 0], ["Sn", "2d", 0, 0.5, 0.5], ["Br", "4i", 0.206, 0, 0.5849], ["Br", "8j", 0.1292, 0.3277, 0.7953]], "relaxed_in": "r²SCAN+rVV10", "starting_structure": "a calculated one from the Alexandria database"}, "ground_state": {"method": "r²SCAN+rVV10", "program": "dft", "energy_above_hull_meV_per_atom": 60, "band_gap_eV": 1.16, "band_gap_with_spin_orbit_eV": 1.17, "magnetic_order": "none"}, "notes_on_the_results": {"notes": ["The remaining notes are on the crystal's structure and ground state.", "The crystal's strongest bonds, judged by their lengths, formed chains before its relaxation, and now form a three-dimensional network."]}, "run_times": {"this_property": ["HSE06 single point with band energies (8 atoms, 75 k-points, bands at 3 k-points): 19 s on 16 vCPUs (Intel Xeon).", "HSE06 single point (8 atoms, 18 k-points): 7 s on 16 vCPUs (Intel Xeon).", "HSE06+SOC single point (8 atoms, 18 k-points): 52 s on 16 vCPUs (Intel Xeon).", "Together these used 21 vCPU-minutes."]}}